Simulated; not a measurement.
{"formula": "Ag5In2", "space_group": "Cccm", "property": "optical response and colour of a metal", "method": {"name": "r²SCAN", "program": "dft", "known_error": "In our tests on 21 metals, its reflectance near 633 nm missed the measured one by 4 percentage points in the median, but by 19 to 28 in copper, TiN and AuAl₂, and in an earlier test by 38 in VN."}, "notes": ["The spectrum is that of independent particles, without local fields or spin–orbit coupling. The free electrons' damping isn't calculated, but taken as 0.1 eV. The transitions between bands are smeared by 0.1 eV, and their lifetimes, which would smooth peaks and dips, are left out.", "A reflectance is a flat surface's at normal incidence, and the colour is that of its mirror reflection in daylight. They and ε are means over polarisations. The film is free-standing and has that mean ε, and the sunlight is AM1.5G. The sphere is far smaller than the wavelength, and a value for a range is a mean over photon energy.", "r²SCAN puts the filled d bands of Ag too high, so any transitions from them begin too low, in a true metal by some tenths of an eV.", "The lowest plasmon is taken as the first energy at which ε₁ rises through zero with an ε₂ under 2, or under 5 if that zero is sharp. The strongest peak of energy loss can lie far higher."], "values": {"unscreened_plasma_energy_of_free_electrons_eV": 7.14, "least_unscreened_plasma_energy_over_polarisations_eV": 6.73, "polarisation_of_plasmon_and_onset": "along c", "lowest_plasmon_eV": 7.63, "interband_onset_eV": null, "reflectance_percent": {"450 nm": 77, "550 nm": 74, "633 nm": 78, "650 nm": 79}, "permittivity_at_633_nm": {"ε1": -17, "ε2": 12}, "interband_ε2": {"0.5 eV": 102, "0.75 eV": 60, "1 eV": 26, "1.25 eV": 14, "1.5 eV": 11, "2 eV": 11, "3 eV": 4.2, "5 eV": 3.4}, "plasmonic_quality_−ε1/ε2_at_633_nm": 1.4, "colour_CIELAB": {"L*": 90, "a*": 1, "b*": -1, "C*": 2}, "sunlight_absorbed_by_an_opaque_piece_percent": 17, "daylight_through_a_10_nm_film_percent": 28, "width_of_hyperbolic_range_eV": 0.0, "absorption_of_a_small_sphere_in_water_um2_per_um3": {"400 to 700 nm": 15, "700 to 1350 nm": 2.0}, "mean_interband_ε2_from_800_to_2500_nm": 37}, "structure": {"cell": {"a": 7.03, "b": 12.709, "c": 6.004}, "sites": [["Ag", "4a", 0, 0, 0.25], ["Ag", "8h", 0, 0.228, 0.25], ["Ag", "8l", 0.2136, 0.3801, 0], ["In", "8l", 0.1957, 0.6059, 0]], "relaxed_in": "r²SCAN", "starting_structure": "a calculated one from the Alexandria database"}, "ground_state": {"method": "r²SCAN", "program": "dft", "energy_above_hull_meV_per_atom": 22, "magnetic_order": "none"}, "notes_on_the_results": {"notes": ["The free electrons' plasma energy is 7.14 eV (7.0 along a, 6.7 along b and 7.6 along c). The plasmon is given for light polarised along c, where the crystal conducts best. With the transitions between bands, the lowest plasmon lies at 7.63 eV, where that polarisation's ε₁ rises through zero and ε₂, with the free electrons' part, is 1.9. By axis, the lowest plasmons are: 7.98 eV along a, 7.76 eV along b and 7.63 eV along c.", "For light polarised along c, the ε₂ of the transitions between bands is already over 1 at 0.3 eV, the lowest energy that is looked at, so no onset is given. A clear window, in which it stays under 1 just above the plasmon, is looked for only where the plasmon lies under 5 eV.", "At 633 nm, by axis, ε is −15 + 15i along a, −17 + 13i along b and −18 + 7.4i along c. Depending on the polarisation, it reflects 73% along a, 77% along b and 84% along c, a contrast of 11 points.", "The absorption of a small sphere of it in water has no strong, clear peak between 0.5 and 5 eV, but rises to 131 μm² per μm³ by 5 eV. The sphere's plasmon needs ε₁ near −3.5 and a small ε₂.", "From 7.63 eV to 7.97 eV, ε₁ is negative for one polarisation and positive for another. But to count as hyperbolic it has to be larger in size than ε₂ in both, and no such range is 0.05 eV wide. Within that stretch it comes nearest at 7.81 eV, where ε is −0.09 + 1.8i along a, 0.03 + 1.9i along b and 0.09 + 1.9i along c.", "The remaining notes are on the crystal's structure and ground state.", "The crystal's relaxation began in space group C2/c with 14 atoms in the primitive cell, and ended within 0.03 Å of the higher symmetry of space group Cccm."]}, "run_times": {"this_property": ["r²SCAN single point with independent-particle optics (14 atoms, 240 k-points, 120-point k-mesh for the optics, 202 bands, k·p interpolation between the k-points): 52 s on 16 vCPUs (AMD EPYC)."]}}